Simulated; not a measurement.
{"formula": "Li2MgZnAs2", "space_group": "P-4m2", "property": "relaxed structure and formation energy", "method": {"name": "r²SCAN", "program": "dft", "known_error": "On compounds other than oxides and halides in our tests, it missed measured formation enthalpies by 0.06 eV per atom and volumes by 1.6% on average. Its competing phases and elements may have used any of our builds. Put on one zero, their energies agreed within 0.13 meV per atom in nine of ten, but about one magnetic run in fifty ended in another state."}, "notes": ["A learned potential took the relaxation's first steps, and DFT finished it. No distortion of lower symmetry was looked for, except any that an order of spins or orbitals brings, so the crystal may be unstable against one.", "The hull is built from a list of measured and predicted phases of these elements, in the same method. Most of those were relaxed by a learned potential and then loosely by DFT, which in a few left the potential's cell as it was.", "A label such as Li1 counts that element's sites, in the structure's order.", "Our list of phases has no other structure of this formula, so none was compared.", "The gap in r²SCAN is typically 20 to 30% too narrow, by our tests."], "structure": {"cell": {"a": 4.269, "c": 6.041}, "sites": [["Li", "1a", 0, 0, 0], ["Li", "1c", 0.5, 0.5, 0.5], ["Mg", "1b", 0.5, 0.5, 0], ["Zn", "1d", 0, 0, 0.5], ["As", "2g", 0, 0.5, 0.2587]], "relaxed_in": "r²SCAN", "before_relaxation": {"source": "a calculated one, made by putting other elements into a structure from the Materials Project or the Crystallography Open Database and relaxing it with the learned potential PET-OMat", "space_group": "P-4m2", "cell": {"a": 4.31, "c": 6.083}, "sites": [["Li", "1a", 0, 0, 0], ["Li", "1c", 0.5, 0.5, 0.5], ["Mg", "1b", 0.5, 0.5, 0], ["Zn", "1d", 0, 0, 0.5], ["As", "2g", 0, 0.5, 0.2579]]}}, "values": {"formation_energy_eV_per_atom": -0.744, "energy_above_hull_meV_per_atom": 17, "cohesive_energy_eV_per_atom": 2.76, "band_gap_eV": 1.58, "gap_is_direct": true, "least_direct_gap_eV": 1.58, "density_g_per_cm3": 3.82, "volume_Å3_per_atom": 18.35, "magnetic_order": "none", "dimensions_of_bonding": 3, "is_polar": false, "nearest_neighbours_Å": {"Li–As": 2.58, "Zn–As": 2.58, "Mg–As": 2.65}, "neighbours": {"Li1": "4 As at 2.65 Å, 4 Mg at 3.02 Å and 2 Zn at 3.02 Å [LiAs₄ tetrahedron]", "Li2": "4 As at 2.58 Å, 4 Zn at 3.02 Å and 2 Mg at 3.02 Å [LiAs₄ tetrahedron]", "Mg": "4 As at 2.65 Å [MgAs₄ tetrahedron]", "Zn": "4 As at 2.58 Å and 6 Li at 3.02 Å [ZnAs₄ tetrahedron]", "As": "4 Li (2 at 2.58 and 2 at 2.65 Å), 2 Zn at 2.58 Å and 2 Mg at 2.65 Å [AsLi₄Zn₂Mg₂ cube]"}, "lowest_mixture_of_other_formulas": [{"formula": "LiMgAs", "space_group": "F-43m", "share_of_atoms": 0.5, "formation_energy_eV_per_atom": -0.894, "structure_is_from": "the Materials Project"}, {"formula": "LiZnAs", "space_group": "F-43m", "share_of_atoms": 0.5, "formation_energy_eV_per_atom": -0.626, "structure_is_from": "the Materials Project"}], "energy_above_that_mixture_meV_per_atom": 17}, "notes_on_the_results": {"notes": ["Through its 4 As, Li1 shares edges with 4 Mg and 2 Zn, and corners with 12 Li (Li–As–Li 108 to 109°) and 4 Zn. Through its 4 As, Li2 shares edges with 2 Mg and 4 Zn, and corners with 12 Li (Li–As–Li 109 to 111°) and 4 Mg. Through its 4 As, Mg shares edges with 6 Li, and corners with 4 Li, 4 Mg (Mg–As–Mg 108°) and 8 Zn. Through its 4 As, Zn shares edges with 6 Li, and corners with 4 Li, 8 Mg and 4 Zn (Zn–As–Zn 111°).", "The formation energy is relative to bcc Li, hcp Mg, hcp Zn and black As (not its usual form).", "No moments survive from a start with parallel spins.", "The band gap is direct, at Γ."]}, "run_times": {"relaxation_and_ground_state": ["The learned potential PET-MAD, first guess at the structure, which DFT may not use (6 atoms): 9 s on 4 vCPUs (AMD EPYC).", "r²SCAN single point, 2 runs (6 atoms): 11 s (96 k-points, spin-polarised) and 15 s (360 k-points) on 4 vCPUs (Intel Xeon).", "r²SCAN relaxation (6 atoms, 96 k-points, 4 steps): 16 s on 4 vCPUs (Intel Xeon).", "r²SCAN single point with band energies, 2 runs (6 atoms, 96 k-points): 9 s (bands at 13 k-points) and 19 s (bands at 78 k-points) on 4 vCPUs (Intel Xeon).", "Together these used 5.3 vCPU-minutes."]}}